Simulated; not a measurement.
{"formula": "BaTiF6", "space_group": "Fm-3m", "property": "elastic stiffness", "method": {"name": "r²SCAN, from the stresses under strains of about 1% with the atoms relaxed, at 0 K", "program": "dft", "known_error": "In our tests of r²SCAN on semiconductors and insulators without moments, the bulk modulus was typically 6% from the measured one (167 crystals), and the shear modulus 4%, mostly too high (57)."}, "notes": ["The constants are the independent ones, in Voigt's notation.", "The first three moduli are a polycrystal's, as Hill's means of Reuss's and Voigt's bounds, and they give the sound speeds and the Debye temperature. The hydrostatic bulk modulus is a single crystal's, in the limit of zero pressure. The minimum conductivity is Cahill's estimate of what vibrations alone would carry in the same solid fully disordered, at high temperature, and isn't the crystal's.", "An elastically stable crystal can still have unstable vibrations.", "The remaining notes are on the crystal's structure and ground state.", "The gap of a halide in r²SCAN is typically 25 to 35% too narrow, by our tests."], "caution": "Some of these results are doubtful; see the notes after them.", "values": {"bulk_modulus_GPa": 44.3, "shear_modulus_GPa": 14.9, "young_modulus_GPa": 40.2, "poisson_ratio": 0.35, "elastically_stable": true, "elastic_constants_GPa": {"C11": 113, "C12": 9.9, "C44": 4.2}, "density_g_per_cm3": 2.78, "hydrostatic_bulk_modulus_GPa": 44.3, "bulk_modulus_bounds_GPa": [44.3, 44.3], "shear_modulus_bounds_GPa": [6.6, 23.2], "universal_anisotropy_index": 13, "bulk_over_shear_modulus": 2.98, "young_moduli_along_x_y_z_GPa": [112, 112, 112], "linear_compressibilities_along_x_y_z_per_TPa": [7.51, 7.51, 7.51], "longitudinal_sound_speed_km_per_s": 4.8, "transverse_sound_speed_km_per_s": 2.31, "mean_sound_speed_km_per_s": 2.6, "debye_temperature_K": 275, "minimum_lattice_thermal_conductivity_W_per_m_K": 0.66}, "structure": {"cell": {"a": 8.936}, "sites": [["Ba", "4a", 0, 0, 0], ["Ti", "4b", 0.5, 0.5, 0.5], ["F", "24e", 0.2905, 0, 0]], "relaxed_in": "r²SCAN", "starting_structure": "a calculated one from the Alexandria database"}, "ground_state": {"method": "r²SCAN", "program": "dft", "energy_above_hull_meV_per_atom": 71, "magnetic_order": "none"}, "notes_on_the_results": {"notes": ["The crystal is so anisotropic that its polycrystal's shear modulus, and what follows from that, is only a rough guide.", "The remaining notes are on the crystal's structure and ground state.", "The crystal lies 71 meV per atom above another structure of this formula, one from the Materials Project in space group R-3m."]}, "run_times": {"this_property": ["r²SCAN relaxation in a fixed cell for the elastic constants, 2 runs (8 atoms, 5×5×5 k-mesh): 13 s (3 steps) and 14 s (4 steps) on 4 vCPUs (AMD EPYC)."]}}